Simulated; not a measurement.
{"formula": "ZnMnIn2F6", "space_group": "Fm-3m", "property": "altermagnetism and spin splitting", "method": {"name": "r²SCAN+U (U = 1.7 eV on Mn)", "program": "dft", "known_error": "Its classing of a given order agreed with a second analysis for all 137 antiferromagnets in our tests, so it is as sure as the calculated order and structure."}, "notes": ["The remaining notes are on the crystal's structure and ground state.", "In our tests on five chlorides and bromides, the gap in r²SCAN with a U was up to 1.5 eV too narrow. We have tested no fluoride, whose gap may be several eV too narrow.", "r²SCAN+U can choose the wrong magnetic order, or give one to a crystal that really has none."], "structure": {"cell": {"a": 8.356}, "sites": [["Zn", "4a", 0, 0, 0], ["Mn", "4b", 0.5, 0.5, 0.5], ["In", "8c", 0.25, 0.25, 0.25], ["F", "24e", 0.2451, 0, 0]], "relaxed_in": "r²SCAN+U (U = 1.7 eV on Mn)", "starting_structure": "a calculated one from the Alexandria database"}, "values": {"is_altermagnet": false, "largest_spin_moment_within_a_sphere_μB": 4.28}, "ground_state": {"method": "r²SCAN+U", "program": "dft", "energy_above_hull_meV_per_atom": 62, "magnetic_order": "antiferromagnetic"}, "notes_on_the_results": {"notes": ["In the calculated order, spins are opposed in 2/3 of the Mn–Mn pairs at 5.91 Å and in none at 8.36 Å. The real crystal's pattern can be another.", "It isn't an altermagnet, since a translation takes one spin's atoms to the other's, which makes the two spins' bands the same at every k-point. None of the orders that were searched is one."]}}